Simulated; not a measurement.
{"fragment": "Co(acac)3", "formula": "CoC15H21O6", "covered_by": "acac*, 3 in the cell, or 2.0 a nm²", "abbreviations": {"acac": "acetylacetonate, C5H7O2"}, "face": "CoSi₂(111)", "about": "Part of a network of reactions for the thermal atomic layer deposition of CoSi2 on itself. The slab was cut from the crystal at rev-vdW-DF2's lattice (a = 5.349 Å), and is 10.7 Å thick, with its lowest 50% of atoms held and Si outermost. In rev-vdW-DF2 it had the lowest surface energy of 18 endings of 9 low-index faces that aren't polar, each in its smallest cell, at chemical potentials midway between those of the film's equilibria with its two neighbouring solids. In rev-vdW-DF2's tests of this slab with Cl, CO and an adatom, a finer k-mesh than the energies' moved an energy of adsorption by up to 0.02 eV (1.6%), a wider cell (where the site was the same) by 0.01 eV (1.2%), and more held layers by 0.09 eV (7.5%), where the percentages are of those energies' mean size.", "method": "Plane-wave PAW DFT in our DFT code. rev-vdW-DF2 made the structures and vibrations, from starts that learned potentials proposed, and r²SCAN+rVV10, optB88-vdW and RPBE are single points on those structures. optB88-vdW is close kin to rev-vdW-DF2, so their agreement shows little. RPBE has no dispersion, so it binds large fragments too weakly, to the slab and to each other. A star marks what is adsorbed. Energies are electronic, with no zero-point energy unless they say so. PET-MAD ran with D3 dispersion. The slab is Co48Si96, with its lowest 72 atoms held, in a cell of 1.49 nm² by 35 Å, with a dipole correction. Its k-mesh is 2×2 shifted for structures and 3×3 shifted for energies, which are extrapolated from a Gaussian smearing of 0.2 eV. Each energy had a search for lower electronic states. rev-vdW-DF2's also tested for a magnet, and the other methods have spin only where it found one. In a bond or a structure the slab's atoms are marked (s) and the layer's (l), and z is from the slab's highest atom under the layer alone. Atoms count as bonded within 1.22 times the sum of their covalent radii plus 0.1 Å, and hollows of different stacking aren't told apart. Wavenumbers are with the slab held still, so by the reduced mass the stretch of a bond to one of its atoms is too low, by up to about half where that atom is much the lighter. The layer is held still too, so the stretch of a heavy atom's bond to one of its light atoms can be several times too low. The layer's copies are spectators, and whatever the equation names is added to them. Every structure has that same count, which stay whole on the slab but are arranged anew, and its energy is taken against the layer alone, as its own search arranged it, which needn't be the lowest way. What is added can squeeze the spectators into the rest of a small cell, which can cost more than on a wide face at this coverage. Only a metal atom that is added, bare or in a complex, may bond to spectators, and not if one of its ligands is their like. Any other bond to one counts as another species, and so as another step. Whether such a layer would form, or last at a process's temperature, isn't tested here.", "the_layer_alone_in_rev-vdW-DF2": {"copies_by_their_bonds": {"O to 1 Si (×2)": 3}}, "known_errors": ["Against 9 binding energies of H, O and small molecules on Ru, Rh and Ir, derived from measurements, the mean absolute error was 0.33 eV (29% of the mean size) in rev-vdW-DF2, 0.49 (43%) in r²SCAN+rVV10, 0.33 (29%) in optB88-vdW and 0.29 (25%) in RPBE. In rev-vdW-DF2, all of them were too strong. RPBE's error is mostly that of NH₃ and two alkanes, which it binds too weakly or not at all. In rev-vdW-DF2, 7 differences between them of over 0.2 eV (0.61 on average) were 25% off, and 100% had the right sign. So rev-vdW-DF2 missed our pass mark (0.2 eV and 25%, with differences under 50% off and 85% right in sign). Trends between faces are barely tested. No measured case had a halogen, a precursor or a large ligand, or was on Mo or a compound.", "In all 26 whole reactions that were checked against tabulated enthalpies (of metal halides, carbonyls and RuO₄), all four methods put the way from the gaseous precursor to the film too far uphill, by a mean 1.6 to 1.9 eV a molecule (47% to 57% of the mean size). Their spread doesn't show this error, and how it's shared among the steps is unknown.", "That check is of clean faces. Among spectators only two values were checked, water's binding among O on Ru and CO's barrier to burning among O on Rh (with 0.44 of a layer, against the measured 0.5), and the mean absolute error was 0.18 eV (20% of the mean size) in rev-vdW-DF2, 0.33 (37%) in r²SCAN+rVV10, 0.18 (21%) in optB88-vdW and 0.27 (30%) in RPBE. These are too few for a pass.", "A lower arrangement may exist. A fragment that is no step's reactant has seldom had such a start.", "Of 161 random states and tops on covered faces, a search twice as long from another seed found one lower by over 0.1 eV for 29 (18%), by 1.12 eV at most, and only a higher one for 25. It found one for 1 of the 2 that had none.", "In 14 random cases with no spin in the narrower cells, VASP's r²SCAN+rVV10 gave the saddles' heights over their two ends within 0.008 eV of this program's on average (1.0% of their mean size), and 0.04 eV at worst."], "search": "The learned potential PET-MAD relaxed 56 starts, and then 32 changes to the lowest. The starts brought the free molecule down onto the layer or into a hole in it, or took its poses from the clean face, so a lower form may lie behind a barrier. One more had DFT's state on the clean face, held while the spectators settled. Another learned potential relaxed the lowest again. DFT relaxed 5 of the proposed structures.", "reaction": "Co(acac)3(g) → Co(acac)3*", "its_energy_eV": {"covered": {"rev-vdW-DF2": -0.92, "r²SCAN+rVV10": -1.0, "optB88-vdW": -1.3, "RPBE": 0.56, "range": "1.86 eV, 197% of their mean size (0.38 eV without RPBE)", "signs": "differ, but only by RPBE's"}, "clean": {"rev-vdW-DF2": -0.93, "r²SCAN+rVV10": -1.28, "optB88-vdW": -1.08, "RPBE": 1.53}}, "rise_from_the_clean_face_eV": {"rev-vdW-DF2": 0.01, "r²SCAN+rVV10": 0.27, "optB88-vdW": -0.22, "RPBE": -0.98, "range": "1.25 eV, 338% of their mean size (0.49 eV without RPBE)", "signs": "differ"}, "in_rev-vdW-DF2": {"bonded": "it lies clear of the slab", "bonded_on_the_clean_face": "C to 1 Si; C to 1 Co; O to 1 Si", "bonds_to_the_slab_Å": "none, and the nearest contact is 3.32 Å", "own_bonds_Å": {"C2–C6": 1.51, "Co1–O7": 1.9, "C6–O7": 1.28, "C6–C8": 1.4, "C8–C10": 1.4, "C10–C11": 1.51, "Co1–O15": 1.89, "C10–O15": 1.28, "C16–C20": 1.51, "Co1–O21": 1.89, "C20–O21": 1.28, "C20–C22": 1.4, "C22–C24": 1.4, "C24–C25": 1.51, "Co1–O29": 1.89, "C24–O29": 1.28, "C30–C34": 1.5, "Co1–O35": 1.89, "C34–O35": 1.28, "C34–C36": 1.4, "C36–C38": 1.4, "C38–C39": 1.51, "Co1–O43": 1.89, "C38–O43": 1.28}, "bader_charge_e": -0.01, "bader_charges_e": {"Co1": 1.44, "C2": 0.01, "C6": 0.76, "O7": -1.06, "C8": -0.06, "C10": 0.76, "C11": 0.02, "O15": -1.06, "C16": 0.02, "C20": 0.75, "O21": -1.06, "C22": -0.06, "C24": 0.75, "C25": 0.01, "O29": -1.06, "C30": 0.01, "C34": 0.74, "O35": -1.06, "C36": -0.05, "C38": 0.75, "C39": 0.02, "O43": -1.05}, "work_function_eV": {"the_layer_alone": 3.21, "with_it": 3.18}, "wavenumbers_cm-1": "15 24 30 37 39 42 53 58 64 65 68 71 78 90 92 99 104 166 167 177 191 195 203 207 228 238 242 260 264 266 274 278 287 376 380 386 428 432 433 453 456 457 542 543 545 624 627 649 655 656 668 677 678 688 757 758 763 930 932 933 935 937 937 994 996 1002 1004 1006 1007 1013 1013 1015 1015 1016 1017 1179 1181 1182 1261 1263 1267 1334 1340 1341 1343 1345 1346 1392 1401 1406 1410 1416 1417 1420 1420 1421 1423 1429 1432 1448 1456 1461 1507 1510 1510 1540 1545 1558 2932 2934 2947 2948 2956 2958 3002 3004 3008 3009 3013 3014 3042 3045 3046 3049 3051 3051 3107 3110 3111", "to_the_nearest_spectators_Å": ["O35–H(l) 2.22", "O29–H(l) 2.32", "H32–H(l) 2.44"], "structure_Å": "Co1 0.00 0.00 6.54; C2 1.47 -3.90 6.35; H3 0.46 -4.34 6.31; H4 1.92 -4.00 5.35; H5 2.09 -4.46 7.06; C6 1.37 -2.44 6.71; O7 0.39 -1.82 6.17; C8 2.33 -1.88 7.57; H9 3.11 -2.53 7.95; C10 2.34 -0.54 7.98; C11 3.43 -0.04 8.89; H12 4.16 -0.82 9.14; H13 2.98 0.35 9.82; H14 3.95 0.80 8.41; O15 1.47 0.35 7.67; C16 -2.67 -1.51 9.35; H17 -2.04 -2.34 9.71; H18 -3.71 -1.85 9.28; H19 -2.60 -0.70 10.09; C20 -2.14 -1.02 8.02; O21 -0.93 -0.60 8.06; C22 -2.97 -1.03 6.89; H23 -3.99 -1.39 7.01; C24 -2.59 -0.57 5.62; C25 -3.61 -0.51 4.52; H26 -4.06 0.50 4.51; H27 -3.15 -0.67 3.53; H28 -4.42 -1.24 4.67; O29 -1.43 -0.15 5.31; C30 2.18 1.84 3.49; H31 2.54 2.86 3.35; H32 3.04 1.15 3.53; H33 1.58 1.56 2.61; C34 1.34 1.69 4.73; O35 1.09 0.48 5.07; C36 0.85 2.83 5.38; H37 1.16 3.80 5.01; C38 -0.10 2.79 6.42; C39 -0.67 4.09 6.95; H40 -0.56 4.11 8.05; H41 -1.75 4.12 6.73; H42 -0.18 4.96 6.51; O43 -0.59 1.74 6.95; H(l) 1.70 -1.22 3.78; H(l) -1.42 1.29 3.49; H(l) 5.10 -0.04 4.08"}, "notes": ["Co(acac)3* is bound differently on the clean face (C to 1 Si; C to 1 Co; O to 1 Si), so the two faces' values are of unlike states."], "run_times": ["a search for a fragment's layers with the learned potential PET-MAD (270 atoms): 12,859 s on 16 vCPUs (AMD EPYC).", "anneals by molecular dynamics, and relaxations with a learned potential, and not DFT (186 atoms): 132 s on one shared H100.", "relaxations with a learned potential, and not DFT, 2 runs (186 to 229 atoms): 3 s each on one shared H100.", "rev-vdW-DF2 relaxation of a slab in our DFT code, 4 runs (186 atoms): 328 to 810 s each on 16 vCPUs (AMD EPYC).", "rev-vdW-DF2 single point on a slab in our DFT code, with a search for lower electronic states, 2 runs (186 atoms): 54 to 1,056 s each on 16 vCPUs (AMD EPYC).", "a search for a fragment's poses with the learned potential PET-MAD (187 atoms): 3,023 s on 16 vCPUs (AMD EPYC).", "a search for a fragment's poses among spectators with the learned potential PET-MAD (229 atoms): 2,033 s on 16 vCPUs (AMD EPYC).", "a search for spectators' places around a held fragment with the learned potential PET-MAD (229 atoms): 706 s on 16 vCPUs (AMD EPYC).", "rev-vdW-DF2 relaxation of a slab in our DFT code, 5 runs (229 atoms): 368 to 1,140 s each on 32 vCPUs (AMD EPYC, Intel Xeon).", "a run of our DFT code that needed more memory (186 atoms): 313 s on 16 vCPUs (AMD EPYC).", "rev-vdW-DF2 single point on a slab in our DFT code, with a search for lower electronic states, 2 runs (186 to 229 atoms): 579 to 1,166 s each on 32 vCPUs (AMD EPYC, Intel Xeon).", "r²SCAN+rVV10 single point on a slab in our DFT code, with a search for lower electronic states (186 atoms): 766 s on 16 vCPUs (Intel Xeon).", "optB88-vdW single point on a slab in our DFT code, with a search for lower electronic states (186 atoms): 116 s on 16 vCPUs (AMD EPYC).", "RPBE single point on a slab in our DFT code, with a search for lower electronic states (186 atoms): 174 s on 16 vCPUs (Intel Xeon).", "rev-vdW-DF2 force constants of an adsorbate by finite differences in our DFT code, 8 runs (229 atoms): 1,167 to 2,663 s each on 16 vCPUs (AMD EPYC, Intel Xeon).", "r²SCAN+rVV10 single point on a slab in our DFT code, with a search for lower electronic states (229 atoms): 264 s on 32 vCPUs (AMD EPYC).", "optB88-vdW single point on a slab in our DFT code, with a search for lower electronic states (229 atoms): 256 s on 32 vCPUs (Intel Xeon).", "RPBE single point on a slab in our DFT code, with a search for lower electronic states (229 atoms): 62 s on 32 vCPUs (AMD EPYC)."]}